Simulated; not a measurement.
{"formula": "BaPtCu2", "space_group": "R3m", "property": "plasma frequency and Fermi velocity", "method": {"name": "r²SCAN", "program": "The DFT code and BoltzTraP2 26.3.1", "known_error": "In our tests on 28 metals, its plasma frequencies missed the measured ones by 13% in the median and were mostly too high, most of all in the magnets Fe and FeSn, at 1.7 and 2.6 times the measured."}, "notes": ["BoltzTraP2 interpolated the bands from 638 irreducible k-points. The sums over the Fermi surface are at 300 K, without spin–orbit coupling. The plasma frequency is Drude's, unscreened. All electrons are taken to have one mean free path λ, which isn't calculated. Correlations that make electrons heavier are left out."], "values": {"plasma_frequency_eV": 4.77, "rms_fermi_velocity_1e5_m_per_s": 6.48, "resistivity_times_mean_free_path_1e-16_ohm_m2": 14.9, "lowest_plasma_frequency_eV": 2.93, "highest_plasma_frequency_eV": 5.46, "resistivity_times_mean_free_path_along_best_axis_1e-16_ohm_m2": 11.6, "resistivity_times_mean_free_path_along_worst_axis_1e-16_ohm_m2": 35.2}, "structure": {"cell": {"a": 4.351, "c": 16.334}, "sites": [["Ba", "3a", 0, 0, 0], ["Pt", "3a", 0, 0, 0.1898], ["Cu", "3a", 0, 0, 0.5051], ["Cu", "3a", 0, 0, 0.818]], "relaxed_in": "r²SCAN", "starting_structure": "a calculated one from the Alexandria database"}, "ground_state": {"method": "r²SCAN", "program": "dft", "energy_above_hull_meV_per_atom": 80, "magnetic_order": "none"}, "notes_on_the_results": {"notes": ["The plasma frequency is 5.46 eV in the ab plane and 2.93 along c, with a root mean square of 4.77. On their own k-mesh, these sums have 0.46 states per eV and atom at the Fermi level.", "The resistivity times λ is 11.6 × 10⁻¹⁶ Ω m² in the ab plane and 35.2 along c, with a harmonic mean of 14.9."]}, "run_times": {"this_property": ["r²SCAN single point with band energies, 4 runs (4 atoms, 675 k-points): from 15 s (bands at 101 k-points) to 31 s (bands at 320 k-points) on 4 vCPUs (AMD EPYC), summing to 96 s.", "r²SCAN single point with band energies (4 atoms, 675 k-points, bands at 638 k-points): 9 s on 16 vCPUs (AMD EPYC).", "BoltzTraP2, band interpolation and Boltzmann transport, 3 runs (4 atoms, 2 bands): from 7 s (101 irreducible k-points) to 9 s (638 irreducible k-points) on 4 vCPUs (AMD EPYC), summing to 23 s.", "Together these used 10 vCPU-minutes."]}}